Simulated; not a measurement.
{"formula": "Cs2VBr5Cl", "space_group": "Fmm2", "property": "magnetic ground state among collinear orders", "method": {"name": "r²SCAN+U+rVV10 (U = 1 eV on V)", "program": "dft", "known_error": "On oxides and halides with a U in our tests, it told rightly whether a magnet has a net moment or is an antiferromagnet in 158 of 184, missed measured ordered moments by 0.3 μB on average, and gave an order to 10 of 11 that really have none. Its competing phases and elements may have used any of our builds. Put on one zero, their energies agreed within 0.13 meV per atom in nine of ten, but about one magnetic run in fifty ended in another state."}, "notes": ["The moments are spins alone, and a site's is that within a sphere whose radius is about 0.4 of its atom's shortest bond.", "A label such as Br1 counts that element's sites, in the structure's order.", "In our tests on five chlorides and bromides, the gap in r²SCAN with a U was up to 1.5 eV too narrow.", "A U can give moments to a compound with one d electron that really has none, as it does the metal SrVO₃, and VO₂, whose ions really pair.", "With a U, an order of the d orbitals can distort a crystal far more than it really does."], "caution": "Some of these results are doubtful; see the notes after them.", "structure": {"cell": {"a": 10.457, "b": 10.623, "c": 10.46}, "sites": [["Cs", "8b", 0.25, 0.25, 0], ["V", "4a", 0, 0, 0.2475], ["Br", "4a", 0, 0, 0.4852], ["Br", "8c", 0, 0.2363, 0.2497], ["Br", "8d", 0.238, 0, 0.2502], ["Cl", "4a", 0, 0, 0.0277]], "relaxed_in": "r²SCAN+U+rVV10 (U = 1 eV on V)", "starting_structure": "a calculated one from the Alexandria database"}, "values": {"magnetic_order": "ferromagnetic", "kind_of_order_is_decided_in_this_method": false, "net_moment_μB_per_formula_unit": 1.0, "magnetisation_T": 0.04, "site_moments_μB": {"V": 1.02, "Br1": -0.03}, "list_of_orders": [{"order": "parallel spins", "energy_meV_per_magnetic_atom": 0}, {"order": "spins opposed in all of the V–V pairs at 7.40 Å and half at 7.45 Å", "energy_meV_per_magnetic_atom": 0.3}, {"order": "spins opposed in half of the V–V pairs at 7.40 Å and half at 7.45 Å", "energy_meV_per_magnetic_atom": 0.3}, {"order": "spins opposed in none of the V–V pairs at 7.40 Å and all at 7.45 Å", "energy_meV_per_magnetic_atom": 0.9}]}, "ground_state": {"method": "r²SCAN+U+rVV10", "program": "dft", "energy_above_hull_meV_per_atom": 8}, "notes_on_the_results": {"notes": ["By their coarse meshes of k-points, the list's energies can be several meV off.", "The crystal's relaxation began in space group I4mm with 9 atoms in the primitive cell, and didn't keep that symmetry.", "The magnetic order is undecided, since the lowest states are too close to rank with confidence. One of them has opposed spins and no net moment, and the values are for another. The spins lie 7.4 Å or more apart and hardly couple, so they would be paramagnetic at all but the lowest temperatures.", "This is the lowest state found from six collinear starts. The list's distances and energies, per V, are from rougher runs with fewer k-points, on the structure relaxed from parallel spins. With the full k-points, and relaxed only where that promised a gain, the best other state lies 0.3 meV per V higher. The gap depends on the order: in r²SCAN+U+rVV10 and on the same k-points, another state, with opposed spins and no net moment, has a gap that is 0.14 eV wider. The list leaves out the state without moments, which lies at +840.", "The electrons with a U may settle in several states, and this is the lowest that a search found in this cell. The orbitals with a U have less symmetry than the starting structure, and the atoms were free to follow."]}}